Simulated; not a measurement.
{"formula": "YFe2GeSi", "space_group": "I4mm", "property": "plasma frequency and Fermi velocity", "method": {"name": "r²SCAN", "program": "The DFT code and BoltzTraP2 26.3.1", "known_error": "In our tests on 28 metals, its plasma frequencies missed the measured ones by 13% in the median and were mostly too high, most of all in the magnets Fe and FeSn, at 1.7 and 2.6 times the measured."}, "notes": ["BoltzTraP2 interpolated the bands from 264 irreducible k-points. The sums over the Fermi surface are at 300 K, without spin–orbit coupling. The plasma frequency is Drude's, unscreened. All electrons are taken to have one mean free path λ, which isn't calculated. Correlations that make electrons heavier are left out.", "These are the figures of the magnetic order that is given, and can change much with that order.", "The remaining notes are on the crystal's structure and ground state.", "r²SCAN puts the magnetic metals Cr, Fe and Co too low in energy beside many of their compounds, so one that has been made can seem unstable, most of all where that element is among its competing phases.", "r²SCAN can give a metal moments that are too large, or that the real one lacks, and can choose the wrong order."], "structure": {"cell": {"a": 3.891, "c": 10.663}, "sites": [["Y", "2a", 0, 0, 0], ["Fe", "4b", 0, 0.5, 0.2426], ["Ge", "2a", 0, 0, 0.3844], ["Si", "2a", 0, 0, 0.6129]], "relaxed_in": "r²SCAN", "starting_structure": "a calculated one from the Open Quantum Materials Database"}, "values": {"plasma_frequency_eV": 3.89, "rms_fermi_velocity_1e5_m_per_s": 5.91, "resistivity_times_mean_free_path_1e-16_ohm_m2": 21.7, "lowest_plasma_frequency_eV": 3.52, "highest_plasma_frequency_eV": 4.53, "resistivity_times_mean_free_path_along_best_axis_1e-16_ohm_m2": 19.0, "resistivity_times_mean_free_path_along_worst_axis_1e-16_ohm_m2": 23.3, "spin_polarisation_of_current_percent": 80}, "ground_state": {"method": "r²SCAN", "program": "dft", "energy_above_hull_meV_per_atom": 8, "magnetic_order": "ferromagnetic"}, "notes_on_the_results": {"notes": ["The plasma frequency is 3.52 eV in the ab plane and 4.53 along c, with a root mean square of 3.89.", "The resistivity times λ is 23.3 × 10⁻¹⁶ Ω m² in the ab plane and 19.0 along c, with a harmonic mean of 21.7.", "The mean plasma frequency is 3.69 eV for the majority spin and 1.23 eV for the minority spin, which add in squares. In these sums the two spins have 0.15 and 0.12 states per eV and atom, with root-mean-square velocities of 7.58 and 2.78 × 10⁵ m/s. With one relaxation time, the current's spin polarisation is 80%, in favour of the majority spin."]}, "run_times": {"this_property": ["r²SCAN single point with band energies (5 atoms, 1,125 k-points, bands at 89 k-points, spin-polarised): 27 s on 4 vCPUs (AMD EPYC).", "r²SCAN single point with band energies, 2 runs (5 atoms, 1,125 k-points, spin-polarised): 14 s (bands at 320 k-points) and 17 s (bands at 264 k-points) on 16 vCPUs (AMD EPYC).", "BoltzTraP2, band interpolation and Boltzmann transport, 2 runs (5 atoms, 7 bands): 13 s (89 irreducible k-points) and 15 s (264 irreducible k-points) on 4 vCPUs (AMD EPYC).", "Together these used 12 vCPU-minutes."]}}